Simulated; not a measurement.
{"film": "amorphous In–Zn oxide (In:Zn = 1:3)", "defect": "an oxygen vacancy", "method": "Plane-wave PAW DFT in VASP 6.6.1, with the potentials In_d, Ga_d_GW, Zn, O and H, at 450 eV, in a periodic amorphous cell of about 72 metal atoms, made self-consistent at the one k-point (¼, ¼, ¼). Each run begins with a rough one in PBEsol, which in a charged cell gives a BRMIX warning, as it starts from neutral atoms. Every run is a single point at a structure that r²SCAN relaxed in our DFT code, in a cell that a learned potential had quenched. A defect's structure is a minimum from a search about one site. It needn't be the lowest there, nor its charge the stable one. The cell has one defect for about 100 O, and a uniform background cancels any charge. Its O are matched to the perfect film's by the least movement, which also names any vacant site, and a distance from the defect is from the nearest of that site and its H. r²SCAN and LAK are meta-GGAs, and HSE06 is a screened hybrid. A shift is a core electron's binding energy, as XPS sees it, less its element's mean in the perfect cell. An initial-state shift has no hole, and is that of the depth of r²SCAN's 1s level, for the metals too. A shift with the hole comes from the cost in total energy of taking an electron from one atom's O 1s, In 3d, Ga 2p or Zn 2p shell and out of the cell, while the valence electrons relax, without spin, and the atoms and the other core electrons are held. That cost less the 1s level's depth is set against its mean over eight O, or two atoms of that metal, drawn at random from the perfect cell, and the difference is added to the initial-state shift. A defect's cell is aligned with the perfect one on the levels of the half of the atoms that lie furthest from the defect. The atoms described are any hydroxyl's O, the nearest metal to any H on metal and, where electrons are trapped, the nearby metal or pair of metals whose spheres gain most s electrons in r²SCAN. Beside an H, those must also match the metals that hold the electrons in our DFT code. If that leaves no O or no metal, the most changed one is added, which is that within 4 Å whose 1s level the defect moves most, up or down. In, Ga and Zn count as bonded to O within 2.65, 2.35 and 2.5 Å, and to H within 2.45, 2.2 and 2.25, and H to O within 1.3.", "film's_making": "The film is modelled by 7 cubic, periodic and stoichiometric cells of 153 atoms, with no surface and no hydrogen of their own. A learned potential cooled each from a melt, at 30 K/ps from 1,900 to 700 K, at no pressure. Most compositions were cooled more slowly, but those like this one then tend to crystallise. 3 more of this film's cells were dropped for beginning to crystallise. r²SCAN relaxed the cells to zero pressure, though a cube keeps a shear stress of about 1 GPa, and aged them: it put a vacancy (neutral, and +2) or a proton at each O, or a hydride beside each metal atom, relaxed, undid that and relaxed again, and kept any form that was over 0.04 eV lower with no O–O or metal–metal bond. A wider search can still find lower ones. A sputtered or ALD film isn't made so, and its structure may differ.", "known_errors": "An initial-state shift can have the wrong sign beside a defect: in our first 450 or so defects, r²SCAN's hole added 0.4 to 1.0 eV at a hydroxyl, and took 0.3 to 1.0 eV from a metal with trapped electrons, 0.2 ± 0.1 from a hydride's metal and 0.1 ± 0.2 from an O beside a vacancy. Beside a charged defect that was alone, with no free carriers, the shifts would be roughly 0.2 eV higher for each positive charge and lower for each negative one, which can be 100% of them, and that isn't added. The few drawn atoms leave the zero of the shifts with a hole unsure by about 0.04 eV, or 8% of a shift of 0.5 eV. In five defects' cells, a cutoff of 600 eV or four k-points moved r²SCAN's shifts by at most 0.01 eV, or 2% of their mean size. Between gases, such shifts were within about 5% of those of PySCF with all electrons, though each metal had only two or three gases. No larger cell was tried, and no second code has repeated a film.", "lab_check": "Against hydroxyls' measured O 1s shifts in eight crystalline hydroxides and oxyhydroxides, r²SCAN's were 14% (0.16 eV) off on average, mostly too small, which passes our bar of 25%. LAK's and HSE06's were 12% off. In amorphous InGaZnO₄, ZnGa₂O₄ and ZnAl₂O₄, seven separations of O 1s from a metal's line, less the same in that metal's own oxide, were 92% (0.23 eV) off in r²SCAN, which misses that bar, though the sources themselves scatter by 0.1 to 0.3 eV. The shifts of metal–metal bonds in GaSe and InSe had the right sign and were 33% too small, but are too few for a test. No shift at a vacancy or a hydride was checked.", "series": "XPS shifts: oxygen vacancies in amorphous In–Zn oxide (In:Zn = 1:3)", "cell": {"name": "cell 5, site 72", "atoms_with_no_defect": "In18 Zn54 O81", "side_Å": 12.4, "film's_density_g/cm³": 6.03}, "charge": "0", "metals_about_the_vacant_site_in_the_perfect_film": "Zn4", "atoms_within_4_Å_of_the_defect_or_described_below,_by_their_numbers_in_this_cell,_xyz_in_Å": "the vacant site: 0.00 0.00 0.00; Zn 37: 0.87 -0.42 1.31; Zn 50: 0.25 -1.56 -0.81; Zn 39: -1.78 0.18 0.53; Zn 59: 0.98 1.36 -1.30; O 102: 1.07 -0.52 -2.30; O 126: 1.81 -2.03 0.30; O 114: 1.73 1.10 2.32; O 151: 1.01 2.97 -0.07; O 133: -2.99 0.80 -0.96; O 79: -2.39 -1.24 2.02; O 119: 0.76 -1.38 3.00; O 135: -0.22 1.90 -2.86; O 140: -2.39 1.66 1.88; Zn 56: -0.41 0.01 -3.52; O 146: -0.72 -3.22 -1.30; Zn 58: -2.38 -2.30 -1.78; O 112: 2.91 1.81 -1.60; O 143: -2.15 -0.93 -3.13; Zn 52: -1.09 -1.45 3.48", "about_this_form": ["In r²SCAN this form's highest filled level lies 0.3 to 0.7 eV under the conduction edge. "], "atoms": [{"line": "O 1s of atom 102", "is": "the most changed O within 4 Å", "neighbours_(and_how_many_O_each_metal_has)": "Zn at 1.94 Å (4 O), Zn at 2.00 Å (3 O), Zn at 2.00 Å (4 O), Zn at 2.13 Å (4 O)", "from_the_defect_Å": 2.59, "in_the_perfect_film": "Zn at 1.88 Å (4 O), Zn at 1.95 Å (4 O), Zn at 1.96 Å (4 O)", "moved_from_there_Å": 0.32, "initial-state_shift_in_r²SCAN_eV": 0.39, "of_which_the_change_from_the_perfect_film_eV": 0.64, "shift_with_the_hole_eV": {"r²SCAN": 0.24, "LAK": 0.22, "HSE06": 0.22}}, {"line": "Zn 2p of atom 37", "is": "a metal with a share of the trapped electrons", "neighbours": "O at 1.95, 2.02 and 2.12 Å; nearest metal Zn at 2.48 Å", "from_the_defect_Å": 1.62, "in_the_perfect_film": "O at 1.96, 1.96, 2.03 and 2.08 Å; nearest metal Zn at 2.90 Å", "moved_from_there_Å": 0.52, "s_electrons_gained_in_r²SCAN": 0.06, "initial-state_shift_in_r²SCAN_eV": 0.8, "of_which_the_change_from_the_perfect_film_eV": 1.11, "shift_with_the_hole_eV": {"r²SCAN": 0.17, "LAK": 0.12, "HSE06": 0.15}}], "other_atoms_within_4_Å": {"columns": "the atom (and its neighbours), its distance from the defect in Å, its initial-state shift in r²SCAN, and the change in that from the perfect film, in eV", "rows": ["Zn 50 (3 O, was 4 O) 1.77 0.77 0.97", "Zn 39 (3 O, was 4 O) 1.87 0.78 0.80", "Zn 59 (4 O) 2.12 0.49 0.66", "O 126 (InZn3, was InZn2) 2.74 -0.11 0.14", "O 114 (InZn3) 3.09 0.03 0.46", "O 151 (In2Zn2) 3.14 0.03 0.24", "O 133 (InZn3) 3.24 -0.14 -0.01", "O 79 (InZn3) 3.37 -0.07 -0.04", "O 119 (Zn4) 3.39 -0.41 -0.04", "O 135 (InZn3) 3.44 0.52 0.11", "O 140 (InZn3) 3.47 -0.11 -0.05", "Zn 56 (4 O) 3.55 0.15 0.28", "O 146 (Zn4) 3.55 0.33 0.09", "Zn 58 (4 O) 3.76 0.09 0.07", "O 112 (InZn3) 3.79 0.39 0.18", "O 143 (Zn4) 3.91 0.10 0.09", "Zn 52 (4 O) 3.92 -0.30 0.02"]}, "initial-state_shifts_in_r²SCAN_of_the_cell's_80_O": {"mean_change_from_the_perfect_film_of_the_12_within_4_Å_eV": 0.15, "greatest_eV": {"here": 0.8, "at_the_same_sites_in_the_perfect_film": 0.92}, "number_over_+0.8_eV": {"here": 0, "at_the_same_sites_in_the_perfect_film": 1}}, "mean_seconds_for_one_hole_on_16_vCPUs,_with_the_last_two_starting_from_r²SCAN's_orbitals": {"the start in PBEsol": 204, "r²SCAN": 349, "LAK": 547, "HSE06": 2203}, "run_times": ["r²SCAN ground state, with core levels and field gradients, in VASP, 2 runs (152 to 153 atoms): 417 to 571 s each on 16 vCPUs (AMD EPYC, Intel Xeon).", "single points with a core hole in r²SCAN, then LAK, then HSE06, in VASP, 2 runs (152 atoms): 2,717 to 3,893 s each on 16 vCPUs (AMD EPYC, Intel Xeon).", "LAK ground state, with core levels and field gradients, in VASP (152 atoms): 402 s on 16 vCPUs (Intel Xeon).", "HSE06 ground state, with core levels and field gradients, in VASP (152 atoms): 2,042 s on 16 vCPUs (AMD EPYC)."]}